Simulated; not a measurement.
{"material": "amorphous Ta₀.₈Si₀.₂O₁.₄₆N₀.₆₃ on Si", "family": "amorphous insulators on silicon, germanium and other cubic channels", "design": {"channel": "Si", "host": "Ta", "guest": "Si", "share": 0.2, "nitrogen": 0.3}, "what": "one cell of amorphous Ta₀.₈Si₀.₂O₁.₄₆N₀.₆₃", "formula": "Ta28N22O51Si7", "method": "Quenched from the melt with the learned potential PET-MAD, which also gave the vibrations, and relaxed with its cell in r²SCAN (our DFT code). The gap with vibrations is from one snapshot, so its difference from the gap at rest is noisy. A gap is at Γ. It passes over one filled level for every 20 anions, and up to as many empty ones that are spread over fewer than ten atoms. The optical permittivity is from r²SCAN in VASP.", "check_against_measurements": {"summary": "This method failed its check, against internal photoemission from one group on 12 channels and photoemission from seven groups on silicon. Between channels, a change in the insulator's conduction edge over the channel's valence edge was 0.68 eV off (root mean square), where 0.5 was allowed and predicting no change gives 0.70. A change of insulator was 0.69 eV off for electrons, against 0.64, and 0.87 for holes, against 0.92. Without silica, both were about twice as far off as predicting no change. Against internal photoemission, the conduction edges of insulators other than silica lay 0.5 eV too low on silicon, on average, and 0.5 eV too high on germanium. Barriers for holes were 0.7 eV too high on average, and Al₂O₃'s and HfO₂'s on silicon 0.9 to 2.3 eV too high. Nine of the alloy channels weren't compared, SiGe among them. The channel's gap, which the barrier for electrons subtracts, is unchecked, as are the density, the permittivity and the bonds.", "properties": {}}, "caveats": ["By our own rule, a cell is partly crystallised if its cations' strongest Bragg peak is over half a perfect crystal's. Glassy ones have 0.15 to 0.4 of it, and some lie between.", "The hybrid's gaps of these glasses can miss those of real films by about 2 eV either way. Silica's is 9.9 eV against a measured 8.9 (Afanas'ev and Stesmans, 2000)."], "quench_ps": 13.8, "partly_crystallised": false, "density_g_cm3": 6.583, "optical_permittivity_zz": 4.301, "gap_ev": {"r2scan": 2.843, "hse06": 3.633, "dielectric_dependent_pbe0": 4.247, "dielectric_dependent_pbe0_with_vibrations": 4.159}, "cations": {"Si": {"anions_around": 4.0, "median_bond_angstrom": 1.652}, "Ta": {"anions_around": 5.321, "median_bond_angstrom": 1.969}}, "largest_force_left_ev_angstrom": 0.048, "structure_from_learned_potential": {"lattice_angstrom": [[11.65, 0.0, 0.0], [0.0, 11.65, 0.0], [0.0, 0.0, 11.65]], "sites_fractional": [["Ta", 0.2544, 0.4675, 0.1923], ["O", 0.0129, 0.1116, 0.6061], ["N", 0.5178, 0.1151, 0.0288], ["Ta", 0.9516, 0.4553, 0.1518], ["Ta", 0.8827, 0.1327, 0.5096], ["Ta", 0.5716, 0.5415, 0.7773], ["O", 0.3435, 0.3589, 0.1085], ["Ta", 0.8364, 0.7286, 0.1486], ["Ta", 0.0265, 0.4108, 0.45], ["O", 0.1314, 0.3286, 0.549], ["Si", 0.6323, 0.8847, 0.582], ["N", 0.1658, 0.5757, 0.822], ["O", 0.7598, 0.5997, 0.4115], ["Ta", 0.3672, 0.893, 0.5128], ["Ta", 0.5966, 0.277, 0.591], ["Ta", 0.5743, 0.3607, 0.2989], ["O", 0.5456, 0.4015, 0.7194], ["O", 0.955, 0.633, 0.7529], ["Ta", 0.2902, 0.5668, 0.7001], ["O", 0.4029, 0.2452, 0.8911], ["O", 0.684, 0.3545, 0.0321], ["N", 0.112, 0.0259, 0.2636], ["O", 0.721, 0.9191, 0.0177], ["Ta", 0.41, 0.6448, 0.3209], ["O", 0.1805, 0.6921, 0.6478], ["O", 0.8797, 0.0271, 0.3848], ["Si", 0.2959, 0.2874, 0.8084], ["N", 0.4277, 0.0002, 0.4042], ["O", 0.1771, 0.4048, 0.3398], ["N", 0.4255, 0.6835, 0.1606], ["N", 0.2658, 0.208, 0.4356], ["O", 0.3445, 0.7554, 0.4304], ["O", 0.7451, 0.1651, 0.5743], ["O", 0.6123, 0.7957, 0.8492], ["Ta", 0.6501, 0.5204, 0.0372], ["O", 0.3601, 0.7645, 0.9237], ["O", 0.2555, 0.1409, 0.0256], ["N", 0.2321, 0.6357, 0.2508], ["O", 0.0897, 0.9938, 0.9931], ["Ta", 0.5108, 0.1124, 0.8524], ["O", 0.3279, 0.0981, 0.2112], ["O", 0.6729, 0.0721, 0.8517], ["N", 0.1084, 0.4248, 0.1206], ["O", 0.9446, 0.423, 0.3069], ["Ta", 0.1744, 0.1569, 0.5829], ["O", 0.0663, 0.5745, 0.4413], ["N", 0.9387, 0.8746, 0.1291], ["O", 0.7136, 0.299, 0.2475], ["N", 0.5394, 0.8862, 0.1511], ["Si", 0.7053, 0.7262, 0.3829], ["O", 0.0527, 0.8197, 0.3627], ["N", 0.2295, 0.9933, 0.5207], ["Si", 0.0902, 0.683, 0.7548], ["O", 0.191, 0.3229, 0.8952], ["O", 0.7536, 0.1338, 0.0944], ["Ta", 0.2665, 0.0672, 0.3651], ["N", 0.3968, 0.47, 0.332], ["O", 0.0772, 0.8053, 0.8171], ["O", 0.6754, 0.588, 0.6472], ["O", 0.5207, 0.5318, 0.9402], ["N", 0.5689, 0.7063, 0.324], ["N", 0.2549, 0.1884, 0.712], ["Ta", 0.6243, 0.0154, 0.1175], ["N", 0.9678, 0.6306, 0.2053], ["N", 0.4362, 0.9758, 0.8308], ["O", 0.9117, 0.4695, 0.5506], ["O", 0.3207, 0.4134, 0.7503], ["O", 0.6299, 0.06, 0.2775], ["Ta", 0.2881, 0.7172, 0.0591], ["Ta", 0.464, 0.8159, 0.801], ["Ta", 0.9657, 0.9292, 0.2813], ["Ta", 0.3927, 0.2037, 0.0917], ["N", 0.6708, 0.681, 0.1069], ["O", 0.8808, 0.7325, 0.9634], ["Si", 0.5652, 0.0635, 0.3978], ["Ta", 0.0125, 0.8557, 0.9622], ["N", 0.2661, 0.5535, 0.0358], ["Ta", 0.7503, 0.4966, 0.5407], ["O", 0.2743, 0.8828, 0.1226], ["Ta", 0.195, 0.017, 0.1147], ["O", 0.4798, 0.2508, 0.2322], ["N", 0.7238, 0.5412, 0.8668], ["O", 0.7309, 0.3617, 0.6331], ["Si", 0.7573, 0.2673, 0.1147], ["O", 0.584, 0.4757, 0.1896], ["O", 0.7171, 0.9089, 0.6885], ["Ta", 0.1517, 0.4675, 0.9503], ["O", 0.8884, 0.3139, 0.1058], ["N", 0.8006, 0.7966, 0.2938], ["O", 0.5695, 0.1986, 0.438], ["O", 0.9836, 0.475, 0.9386], ["O", 0.4399, 0.3354, 0.5363], ["O", 0.536, 0.1736, 0.6961], ["O", 0.6339, 0.9908, 0.4932], ["Ta", 0.7372, 0.9263, 0.8564], ["O", 0.895, 0.9349, 0.8631], ["O", 0.6869, 0.781, 0.5092], ["O", 0.2823, 0.5149, 0.5442], ["Ta", 0.8744, 0.5867, 0.8892], ["Ta", 0.0833, 0.6677, 0.3147], ["Si", 0.5594, 0.7488, 0.1758], ["N", 0.4335, 0.6423, 0.7361], ["N", 0.488, 0.8623, 0.6254], ["O", 0.632, 0.4122, 0.4515], ["O", 0.1238, 0.7519, 0.029], ["O", 0.9342, 0.2636, 0.4448], ["O", 0.8266, 0.5436, 0.0685], ["Ta", 0.3128, 0.3836, 0.4549]]}, "structure_after_r2scan": {"lattice_angstrom": [[11.667, 0.067, -0.025], [0.067, 11.847, -0.041], [-0.025, -0.041, 11.657]], "sites_fractional": [["Ta", 0.2569, 0.4703, 0.1888], ["O", 0.0239, 0.12, 0.5989], ["N", 0.5165, 0.1135, 0.0246], ["Ta", 0.9529, 0.4515, 0.1402], ["Ta", 0.8926, 0.1388, 0.504], ["Ta", 0.5697, 0.5429, 0.769], ["O", 0.3439, 0.3581, 0.1119], ["Ta", 0.8271, 0.7123, 0.1353], ["Ta", 0.0286, 0.4124, 0.4398], ["O", 0.1362, 0.3366, 0.542], ["Si", 0.639, 0.8765, 0.5864], ["N", 0.1604, 0.5797, 0.825], ["O", 0.7479, 0.589, 0.4033], ["Ta", 0.3757, 0.894, 0.5152], ["Ta", 0.5972, 0.2746, 0.5867], ["Ta", 0.5719, 0.3704, 0.2931], ["O", 0.5452, 0.405, 0.713], ["O", 0.9517, 0.6387, 0.7526], ["Ta", 0.2883, 0.5727, 0.703], ["O", 0.4035, 0.2453, 0.8909], ["O", 0.6791, 0.3558, 0.0264], ["N", 0.1529, 0.0375, 0.2778], ["O", 0.7148, 0.9242, 0.0196], ["Ta", 0.3974, 0.6477, 0.3241], ["O", 0.1773, 0.6961, 0.6549], ["O", 0.8844, 0.0296, 0.3834], ["Si", 0.2983, 0.296, 0.8103], ["N", 0.4457, 0.9845, 0.405], ["O", 0.1785, 0.4114, 0.3377], ["N", 0.4195, 0.6859, 0.1619], ["N", 0.2737, 0.2174, 0.433], ["O", 0.3399, 0.7557, 0.4371], ["O", 0.7558, 0.1668, 0.5702], ["O", 0.6096, 0.7995, 0.8547], ["Ta", 0.6452, 0.5171, 0.0306], ["O", 0.356, 0.7653, 0.9222], ["O", 0.2528, 0.1489, 0.04], ["N", 0.2291, 0.6373, 0.2526], ["O", 0.0892, 0.9859, 0.0186], ["Ta", 0.5088, 0.1121, 0.8503], ["O", 0.3604, 0.0857, 0.2089], ["O", 0.6711, 0.071, 0.8461], ["N", 0.1113, 0.4258, 0.1171], ["O", 0.9488, 0.4198, 0.2956], ["Ta", 0.1846, 0.1657, 0.5785], ["O", 0.0588, 0.5786, 0.427], ["N", 0.9204, 0.8634, 0.1343], ["O", 0.7113, 0.3078, 0.2416], ["N", 0.541, 0.8856, 0.1528], ["Si", 0.6913, 0.7133, 0.3861], ["O", 0.0343, 0.8193, 0.3578], ["N", 0.2507, 0.0076, 0.5241], ["Si", 0.0862, 0.6875, 0.761], ["O", 0.1919, 0.3243, 0.8975], ["O", 0.7439, 0.1381, 0.0936], ["Ta", 0.2893, 0.0747, 0.3654], ["N", 0.3954, 0.4752, 0.332], ["O", 0.072, 0.8056, 0.8285], ["O", 0.6748, 0.5829, 0.6403], ["O", 0.5192, 0.5294, 0.9323], ["N", 0.5591, 0.706, 0.3239], ["N", 0.2628, 0.2043, 0.7066], ["Ta", 0.6197, 0.0152, 0.1206], ["N", 0.9586, 0.6222, 0.1988], ["N", 0.4329, 0.9774, 0.828], ["O", 0.9134, 0.4722, 0.5423], ["O", 0.3219, 0.4251, 0.7642], ["O", 0.6425, 0.0503, 0.2829], ["Ta", 0.2853, 0.7211, 0.0583], ["Ta", 0.4634, 0.8194, 0.8032], ["Ta", 0.9058, 0.8947, 0.2933], ["Ta", 0.3953, 0.2031, 0.0946], ["N", 0.6631, 0.6765, 0.1087], ["O", 0.8758, 0.7295, 0.9656], ["Si", 0.5787, 0.0508, 0.4048], ["Ta", 0.0102, 0.8587, 0.975], ["N", 0.267, 0.5544, 0.037], ["Ta", 0.7515, 0.4897, 0.5366], ["O", 0.2787, 0.8759, 0.1256], ["Ta", 0.2104, 0.0179, 0.1287], ["O", 0.4842, 0.2547, 0.2345], ["N", 0.7214, 0.547, 0.8615], ["O", 0.732, 0.3598, 0.6288], ["Si", 0.753, 0.2695, 0.1106], ["O", 0.5772, 0.4793, 0.1812], ["O", 0.7253, 0.8951, 0.6933], ["Ta", 0.1554, 0.47, 0.9488], ["O", 0.8835, 0.3146, 0.0969], ["N", 0.787, 0.7853, 0.2975], ["O", 0.5686, 0.1813, 0.4485], ["O", 0.9842, 0.4806, 0.9434], ["O", 0.4458, 0.3403, 0.5294], ["O", 0.5394, 0.1795, 0.6978], ["O", 0.6521, 0.981, 0.4991], ["Ta", 0.7349, 0.9275, 0.8587], ["O", 0.8921, 0.9358, 0.8771], ["O", 0.6862, 0.7707, 0.5115], ["O", 0.2827, 0.5147, 0.5504], ["Ta", 0.8731, 0.5871, 0.8854], ["Ta", 0.0756, 0.6715, 0.3048], ["Si", 0.5516, 0.7485, 0.1777], ["N", 0.4333, 0.6465, 0.7334], ["N", 0.4958, 0.8606, 0.6288], ["O", 0.6363, 0.402, 0.4462], ["O", 0.1173, 0.7504, 0.0413], ["O", 0.9395, 0.269, 0.4383], ["O", 0.8197, 0.543, 0.0614], ["Ta", 0.3118, 0.3861, 0.4558]]}, "run_times": ["r²SCAN and HSE06 on the channel's crystal in our DFT code (8 atoms): 26 s on 16 vCPUs (Intel Xeon).", "melt, quench and vibrations of the glass with PET-MAD, 6 runs (108 atoms): 2,252 to 3,412 s each on 4 vCPUs (AMD EPYC).", "r²SCAN relaxation of the glass in our DFT code, 6 runs (108 atoms): 176 to 829 s each on 16 vCPUs (AMD EPYC, Intel Xeon).", "levels of the glass in our DFT code, once with HSE06 and twice with dielectric-dependent PBE0, 6 runs (108 atoms): 204 to 554 s each on 16 vCPUs (AMD EPYC, Intel Xeon).", "melt and quench of the insulator on the channel with PET-MAD, 10 runs (210 atoms): 509 to 2,098 s each on 16 vCPUs (AMD EPYC, Intel Xeon).", "r²SCAN relaxation of the stack in our DFT code, 10 runs (210 atoms): 79 to 301 s each on 16 vCPUs (AMD EPYC, Intel Xeon)."]}